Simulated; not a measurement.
{"formula": "C10H13N5O4", "space_group": "P2_1", "property": "orbital make-up of the electronic states", "method": {"name": "r²SCAN+rVV10, with Löwdin's projections of the states", "program": "our DFT code", "known_error": "In our tests on 61 crystals, our DFT code and VASP agreed within 0.05 eV on a centre and 1 point on a share nine times in ten, but another choice of orbitals often changes a share by 10 to 60% of itself, and typically moves a centre by 0.1 eV, or by 0.3 for an early metal's d and 0.7 for a metal's p."}, "notes": ["Our DFT code projects the states on free atoms' orbitals, made orthogonal by Löwdin's method, and our own script averages over energy, so counts and shares are approximate.", "A shell's centre is the mean energy of the middle 80% of its filled states, over all its element's atoms, and its marks are the means around their 10% and 90% points. Its count includes its share of the bonds, so a formally empty shell has one too.", "Energies are from the valence-band top, and states are counted down to −12 eV. A shell may have gaps between its marks, so its centre is a mean and needn't be a level. Weight in a distant band can pull a mark far out, and the centre too.", "The shares of the highest filled and the lowest empty state are means over any states that are degenerate with them. Those within 0.3 eV can differ, since a flatter band nearby can outweigh that state.", "The rest of the states lies in shells that aren't named, such as most elements' outer s, or in no orbital, as between the atoms.", "The remaining notes are on the crystal's structure and ground state.", "In a crystal of molecules, the gap in r²SCAN+rVV10 was typically 35 to 45% narrower than by G₀W₀ in our tests."], "caution": "Some of these results are doubtful; see the notes after them.", "values": {"filled_shells": {"C 2p": {"electrons_per_atom": 2.5, "centre_eV": -5.32, "lower_mark_eV": -9.3, "upper_mark_eV": -1.4}, "H 1s": {"electrons_per_atom": 0.6, "centre_eV": -5.35, "lower_mark_eV": -9.0, "upper_mark_eV": -1.8}, "O 2p": {"electrons_per_atom": 4.7, "centre_eV": -3.15, "lower_mark_eV": -7.1, "upper_mark_eV": -0.7}, "N 2p": {"electrons_per_atom": 3.2, "centre_eV": -4.86, "lower_mark_eV": -10.0, "upper_mark_eV": -1.0}}, "shares_within_0.3_eV_of_the_valence_band_top_percent": {"C 2p": 45, "O 2p": 26, "N 2p": 21, "H 1s": 7, "the rest": 1}, "shares_within_0.3_eV_of_the_conduction_band_bottom_percent": {"C 2p": 60, "N 2p": 21, "O 2p": 11, "H 1s": 2, "the rest": 6}, "shares_of_the_highest_filled_state_percent": {"C 2p": 48, "O 2p": 23, "N 2p": 22, "H 1s": 5, "the rest": 1}, "shares_of_the_lowest_empty_state_percent": {"C 2p": 58, "N 2p": 23, "O 2p": 11, "H 1s": 2, "the rest": 7}}, "structure": {"cell": {"a": 4.394, "b": 11.339, "c": 11.431, "beta": 90.91}, "sites": [["C", "2a", 0.0354, 0, 0.4183], ["C", "2a", 0.1881, 0.9588, 0.3103], ["C", "2a", 0.3285, 0.7061, 0.9679], ["C", "2a", 0.3273, 0.78, 0.7661], ["C", "2a", 0.3657, 0.8605, 0.2921], ["C", "2a", 0.3407, 0.2965, 0.8873], ["C", "2a", 0.3541, 0.4558, 0.2895], ["C", "2a", 0.3483, 0.3684, 0.0885], ["C", "2a", 0.446, 0.7598, 0.3693], ["C", "2a", 0.4527, 0.3685, 0.2003], ["H", "2a", 0.0089, 0.1723, 0.397], ["H", "2a", 0.0995, 0.9425, 0.4913], ["H", "2a", 0.0728, 0.6405, 0.8313], ["H", "2a", 0.1149, 0.3358, 0.8852], ["H", "2a", 0.2128, 0.4958, 0.5926], ["H", "2a", 0.1859, 0.1825, 0.5743], ["H", "2a", 0.1784, 0.5137, 0.2532], ["H", "2a", 0.1871, 0.4337, 0.0562], ["H", "2a", 0.2651, 0.4107, 0.3661], ["H", "2a", 0.3045, 0.6841, 0.3436], ["H", "2a", 0.3874, 0.7823, 0.4594], ["H", "2a", 0.333, 0.2101, 0.8469], ["H", "2a", 0.4529, 1.0097, 0.6809], ["O", "2a", 0.1273, 0.1169, 0.4467], ["O", "2a", 0.2191, 0.6435, 0.0433], ["O", "2a", 0.2189, 0.7712, 0.6657], ["O", "2a", 0.2403, 0.2336, 0.6411], ["N", "2a", 0.1768, 0.0216, 0.2093], ["N", "2a", 0.2351, 0.7045, 0.8532], ["N", "2a", 0.339, 0.9693, 0.1297], ["N", "2a", 0.4518, 0.871, 0.1793], ["N", "2a", 0.4431, 0.2877, 0.0072]], "relaxed_in": "r²SCAN+rVV10", "starting_structure": "a measured one from the Crystallography Open Database"}, "ground_state": {"method": "r²SCAN+rVV10", "program": "our DFT code", "energy_above_hull_meV_per_atom": 232, "magnetic_order": "none"}, "notes_on_the_results": {"notes": ["What a shell has below the lowest energy that is counted, as in the 2s bands of N, O and F, is left out, so its count can be short. That limit may run through a band here, so the marks and centres of N 2p may depend on it.", "The remaining notes are on the crystal's structure and ground state.", "Its volume ends 5% smaller than in the measured structure from which it began. The calculation leaves out thermal and zero-point expansion."]}, "run_times": {"this_property": ["Our DFT code, r²SCAN+rVV10 single point with density of states (64 atoms, 54 k-points, 325-point k-mesh for the density of states): 6.0 min on 16 vCPUs (Intel Xeon)."]}}